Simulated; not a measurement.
{"formula": "AgGaO2", "space_group": "R-3m", "property": "core-level shift in X-ray photoemission", "of": {"line": "O 1s", "reference": "IrO₂, in space group 136"}, "method": {"name": "r²SCAN without spin–orbit coupling, with a core electron taken out of one atom in a supercell of 64 atoms, and the valence electrons relaxed (ΔSCF). Our own script subtracts the reference crystal's result", "program": "VASP 6.6.1, with our DFT code and pydefect 0.10.1 for a charged supercell's images", "known_error": "In our tests on 16 lines of oxides with a gap, 11 shifts were 0.4 to 1.5 eV above the measured ones, by 1.1 on average, and the others, which were Ti's and those of the narrow-gap Bi₂O₂Se, were up to 0.8 below them."}, "notes": ["The hole leaves the supercell charged. The screening part includes a correction of +0.40 eV for its periodic images, with the electrons' permittivity of 5.3 to 5.7 that our DFT code gives in r²SCAN.", "Counted from the valence band's top, as the known error's measurements of such crystals are too, a shift tells as much of that top as of the atom's charge. Counted from the Fermi level, as most spectra are, the line would lie higher by up to that top's real distance from the conduction band. The top is r²SCAN's, whose error differs between kinds of state, so a small shift between two crystals with unlike tops may be the functional's.", "A positive shift is a higher binding energy than the reference's. The initial-state part is from the level's depth in the ground state, and the screening part is positive where the hole is screened less well than in the reference. Satellites, vibrations and surfaces are left out.", "The level's depth is from the crystal's own cell, and the screening part from two runs of the supercell with the same settings, with the hole and without. There the hole's atom is a species of its own, and the others may have softer PAW files.", "The reference was calculated at its measured structure.", "The remaining notes are on the crystal's structure and ground state.", "r²SCAN puts Cu's and Ag's filled d levels too high, so such a compound's gap is typically 0.8 to 1.5 eV too narrow, and can close."], "structure": {"cell": {"a": 2.984, "c": 18.626}, "sites": [["Ag", "3a", 0, 0, 0], ["Ga", "3b", 0, 0, 0.5], ["O", "6c", 0, 0, 0.1128]], "relaxed_in": "r²SCAN", "starting_structure": "a calculated one from the Open Quantum Materials Database"}, "values": {"binding_energy_from_the_valence_band_top_eV": 529.23, "binding_energy_shift_eV": -0.77, "initial_state_part_eV": -1.99, "screening_part_eV": 1.21, "counted_from": "the valence band's top", "reference_counted_from": "the Fermi level"}, "ground_state": {"method": "r²SCAN", "program": "our DFT code", "energy_above_hull_meV_per_atom": 0, "magnetic_order": "none"}, "run_times": {"this_property": ["Our DFT code, r²SCAN DFPT permittivity and Born charges with their ground state (4 atoms, 722 k-points, 5,776-point k-mesh for the field's response in a reduced basis): 4.7 min on 16 vCPUs (AMD EPYC).", "pydefect, image-charge correction: 2 s on 4 vCPUs (AMD EPYC).", "Its runs, timed or not, include those on its reference."]}}